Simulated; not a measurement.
{"formula": "Ba2V2Te2O11", "space_group": "P2_1/m", "property": "the paramagnet's gap, local moments and mass enhancement, from its d electrons' repulsion", "method": {"name": "DFT+DMFT, starting from the crystal as relaxed in r²SCAN", "program": "w2dynamics 1.1.5; Quantum ESPRESSO 7.5; TRIQS 4.0.2", "settings": {"double_counting": "following", "bands": "pbesol", "kelvin": 600, "anion_u": true}, "run_in": "PBEsol+DMFT at 600 K", "by_quantity": ["band gap: PBEsol+DMFT at 600 K, paramagnetic"], "in_general": "Dynamical mean-field theory solves open d shells' density–density repulsion by quantum Monte Carlo, without magnetic order, spin–orbit coupling or correlations between atoms. It starts from DFT, with a fixed U lowering anions' p levels. U is from linear response (±0.5 eV), and J 70% of the atom's. Gaps are mostly within 1 eV of measurement (Fe₂O₃'s is nearly doubled), γ within about threefold. Some Mott insulators stay metallic. This calculation starts from PBEsol's bands. In our tests its gaps on r²SCAN's and PBEsol's bands differed by up to about 0.8 eV, either way. On r²SCAN's its γ was lower in 9 of 10 metals, typically by 15%, and so further below measurement in 8. On r²SCAN's bands over a third of the high-spin oxides of Mn, Fe and Co didn't settle, and so got no values. On PBEsol's, the fluoride MnF₂'s gap is 2 to 4 eV too narrow. Quantum ESPRESSO gives the bands and U. TRIQS gives the orbitals and lattice sums, and w2dynamics the Monte Carlo, which TRIQS repeats. Our own scripts run the loop, fit the self-energy, and derive gaps, masses and γ.", "caveats": ["A broad band may give none, though it holds many states. The gap is found from a self-energy that is continued from imaginary frequencies, so gaps that differ by under about 0.4 eV may differ only by noise.", "Hund's coupling, the double counting and the use of a U on anions were chosen here to suit measured gaps, masses and heat capacities, perhaps including this crystal's."]}, "values": {"paramagnet's_state_by_DMFT_(insulator_semimetal_bad_metal_damped_metal_or_Fermi_liquid)": "insulator", "paramagnet's_gap_by_DMFT_in_eV": 3.1, "magnetic_ions'_share_of_the_states_at_the_poorer_edge_of_the_gap_by_DMFT_taken_as_0_if_there_is_no_gap_or_a_wide_band_sets_it_in_%": 0, "mass_enhancement_by_DMFT": null, "electronic_heat_capacity_coefficient_γ_by_DMFT_per_formula_unit_in_mJ/(mol_K²)": null, "paramagnet's_largest_lasting_local_moment_along_one_axis_by_DMFT_in_μB": 0.0, "largest_instantaneous_local_moment_along_one_axis_by_DMFT_in_μB": 1.49}, "structure": {"cell": {"a": 7.525, "b": 7.684, "c": 9.629, "beta": 93.81}, "sites": [["Ba", "2e", 0.1313, 0.25, 0.3556], ["Ba", "2e", 0.8662, 0.25, 0.9275], ["V", "2e", 0.3887, 0.25, 0.0754], ["V", "2e", 0.6854, 0.25, 0.5131], ["Te", "4f", 0.289, 0.0359, 0.7382], ["O", "2e", 0.1959, 0.25, 0.6464], ["O", "2e", 0.3385, 0.25, 0.8896], ["O", "2e", 0.4846, 0.25, 0.4346], ["O", "2e", 0.6145, 0.25, 0.1175], ["O", "2e", 0.6787, 0.25, 0.6832], ["O", "4f", 0.082, 0.5195, 0.8195], ["O", "4f", 0.1949, 0.5676, 0.5507], ["O", "4f", 0.2957, 0.0751, 0.1422]], "relaxed_in": "r²SCAN", "starting_structure": "a measured one from the Crystallography Open Database"}, "notes_on_the_results": {"notes": ["DFT+DMFT of the paramagnet at 600 K, by w2dynamics and TRIQS on Quantum ESPRESSO's PBEsol bands without spin. A fixed U, from linear response in other compounds, acts on the p shells: 8 eV on O and 2 eV on Te. The d shells have U from linear response and J at 70% of the free atom's: 5.2 and 0.64 eV for V1; 5.3 and 0.64 eV for V2.", "The paramagnet is an insulator, with a gap of 3.1 eV, where the bands have a gap of 3.1 eV. In their nearest 0.5 eV, the main bodies of states are 2% V1 d and 1% V2 d on the filled side and 22% V1 d and 50% V2 d on the empty one.", "V1's d shell holds 2.66 electrons with its share of the bonds (2.87 in the bands), and that number fluctuates by ±1.03. Electrons in each orbital, lowest level first (x lies along a, and z at right angles to a and b): e (dxz) 0.48; e 0.51; t₂ (dz²) 0.53; t₂ (dx²−y²) 0.57; t₂ 0.58.", "V1's moment is 1.49 μB at any instant, as a root mean square along one axis, and 0.00 μB of that lasts rather than being screened. Its d states peak at about −4.3, +2.1 and +3.8 eV from the middle of the gap.", "V2's d shell holds 2.67 electrons with its share of the bonds (2.87 in the bands), and that number fluctuates by ±1.02. Electrons in each orbital, lowest level first: e 0.45; e 0.54; t₂ 0.53; t₂ 0.56; t₂ 0.59.", "V2's moment is 1.49 μB at any instant, as a root mean square along one axis, and 0.04 μB of that lasts rather than being screened. Its d states peak at about −4.6, +1.7 and +3.4 eV from the middle of the gap. Peaks that lie over 1 eV away are rough, and may merge. A broad band may give none, though it holds many states. The gap is found from a self-energy that is continued from imaginary frequencies, so gaps that differ by under about 0.4 eV may differ only by noise."]}, "run_times": {"this_calculation": ["Quantum ESPRESSO, DFPT@PBEsol linear-response Hubbard U with its ground state, 2 runs (34 atoms, coarse k- and q-meshes): 9.2 min (1 perturbed atom) and 16 min (2 perturbed atoms) on 16 vCPUs (AMD EPYC)."]}}